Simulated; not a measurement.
{"formula": "In3O3N", "space_group": "Ima2", "property": "optical response and colour of a metal", "method": {"name": "r²SCAN", "program": "dft", "known_error": "In our tests on 21 metals, its reflectance near 633 nm missed the measured one by 4 percentage points in the median, but by 19 to 28 in copper, TiN and AuAl₂, and in an earlier test by 38 in VN."}, "notes": ["The spectrum is that of independent particles, without local fields or spin–orbit coupling. The free electrons' damping isn't calculated, but taken as 0.1 eV. The transitions between bands are smeared by 0.1 eV, and their lifetimes, which would smooth peaks and dips, are left out.", "A reflectance is a flat surface's at normal incidence, and the colour is that of its mirror reflection in daylight. They and ε are means over polarisations. The film is free-standing and has that mean ε, and the sunlight is AM1.5G. The sphere is far smaller than the wavelength, and a value for a range is a mean over photon energy."], "caution": "Some of these results are doubtful; see the notes after them.", "structure": {"cell": {"a": 6.48, "b": 9.129, "c": 6.505}, "sites": [["In", "4a", 0, 0, 0], ["In", "4b", 0.25, 0.1161, 0.4782], ["In", "4b", 0.25, 0.7467, 0.7425], ["O", "4b", 0.25, 0.5125, 0.2551], ["O", "8c", 0.0137, 0.7458, 0.489], ["N", "4b", 0.25, 0.5135, 0.7159]], "relaxed_in": "r²SCAN", "starting_structure": "a calculated one from the Materials Project"}, "values": {"unscreened_plasma_energy_of_free_electrons_eV": null, "polarisation_of_plasmon_and_onset": "none, as they are those of the mean ε", "lowest_plasmon_eV": null, "interband_onset_eV": null, "reflectance_percent": {"450 nm": 17, "550 nm": 17, "633 nm": 16, "650 nm": 16}, "permittivity_at_633_nm": {"ε1": 5.4, "ε2": 0.9}, "interband_ε2": {"0.5 eV": 1.1, "0.75 eV": 0.76, "1 eV": 0.74, "1.25 eV": 0.69, "1.5 eV": 0.77, "2 eV": 0.9, "3 eV": 1.7, "5 eV": 2.9}, "colour_CIELAB": {"L*": 48, "a*": -1, "b*": -1, "C*": 2}, "sunlight_absorbed_by_an_opaque_piece_percent": 84, "daylight_through_a_10_nm_film_percent": 85, "width_of_hyperbolic_range_eV": 0.0, "absorption_of_a_small_sphere_in_water_um2_per_um3": {"400 to 700 nm": 4.0, "700 to 1350 nm": 1.4}, "mean_interband_ε2_from_800_to_2500_nm": 0.77}, "ground_state": {"method": "r²SCAN", "program": "dft", "energy_above_hull_meV_per_atom": 63, "magnetic_order": "none"}, "notes_on_the_results": {"notes": ["In this method it is a semimetal, whose few free carriers depend on how the Fermi level is smeared. Their plasma energy comes out about 0.3 eV (0.4 along a, 0.2 along b and 0.2 along c), which is too rough to count as a value, and the plasmon gets none either.", "Up to 8 eV, the mean ε₂ of the transitions between bands has a local peak of 3.5 at 5.8 eV. It is already over 1 at 0.3 eV, the lowest energy that is looked at, so no onset is given. But it falls under 1 higher up. Counting only energies below 5 eV, it stays there longest from 0.55 eV, and that stretch ends at 2.30 eV.", "At 633 nm, depending on the polarisation, it reflects 15% along a, 16% along b and 17% along c, a contrast of 2 points.", "The absorption of a small sphere of it in water has no strong, clear peak between 0.5 and 5 eV, but rises to 22 μm² per μm³ by 5 eV. The sphere's plasmon needs ε₁ near −3.5 and a small ε₂.", "The remaining notes are on the crystal's structure and ground state.", "Another structure of this formula, one from the Materials Project in space group R-3m, lies 22 meV per atom below the crystal.", "The ground state's bands, in r²SCAN, touch or overlap only slightly, and that functional can close a real gap."]}, "run_times": {"this_property": ["r²SCAN single point with independent-particle optics (14 atoms, 300 k-points, 150-point k-mesh for the optics, 123 bands, k·p interpolation between the k-points): 93 s on 4 vCPUs (AMD EPYC)."]}}